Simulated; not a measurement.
{"formula": "VFeNiGa", "space_group": "F-43m", "property": "plasma frequency and Fermi velocity", "method": {"name": "r²SCAN", "program": "The DFT code and BoltzTraP2 26.3.1", "known_error": "In our tests on 28 metals, its plasma frequencies missed the measured ones by 13% in the median and were mostly too high, most of all in the magnets Fe and FeSn, at 1.7 and 2.6 times the measured."}, "notes": ["BoltzTraP2 interpolated the bands from 205 irreducible k-points. The sums over the Fermi surface are at 300 K, without spin–orbit coupling, averaged over magnetic domains. The plasma frequency is Drude's, unscreened. All electrons are taken to have one mean free path λ, which isn't calculated. Correlations that make electrons heavier are left out.", "These are the figures of the magnetic order that is given, and can change much with that order.", "The remaining notes are on the crystal's structure and ground state.", "r²SCAN puts the magnetic metals Cr, Fe and Co too low in energy beside many of their compounds, so one that has been made can seem unstable, most of all where that element is among its competing phases.", "r²SCAN can give a metal moments that are too large, or that the real one lacks, and can choose the wrong order."], "caution": "The crystal's structure or ground state is in some doubt; see the notes after the results.", "structure": {"cell": {"a": 5.771}, "sites": [["V", "4a", 0, 0, 0], ["Fe", "4c", 0.25, 0.25, 0.25], ["Ni", "4d", 0.75, 0.75, 0.75], ["Ga", "4b", 0.5, 0.5, 0.5]], "relaxed_in": "r²SCAN", "starting_structure": "a calculated one from the Open Quantum Materials Database"}, "values": {"plasma_frequency_eV": 3.23, "rms_fermi_velocity_1e5_m_per_s": 2.75, "resistivity_times_mean_free_path_1e-16_ohm_m2": 13.4}, "ground_state": {"method": "r²SCAN", "program": "dft", "energy_above_hull_meV_per_atom": 38, "magnetic_order": "antiferromagnetic"}, "notes_on_the_results": {"notes": ["On their own k-mesh, these sums have 0.63 states per eV and atom at the Fermi level.", "The remaining notes are on the crystal's structure and ground state.", "In its magnetic order, a distortion strains the crystal by up to 0.9%, which is averaged out in the structure that is given."]}, "run_times": {"this_property": ["r²SCAN single point with band energies, 3 runs (8 atoms, 2,048 k-points, spin-polarised): from 23 s (bands at 205 k-points) to 72 s (bands at 320 k-points) on 16 vCPUs, summing to 2.1 min.", "BoltzTraP2, band interpolation and Boltzmann transport, 2 runs (8 atoms, 14 bands): 5 s (84 irreducible k-points) and 5 s (205 irreducible k-points) on 4 vCPUs (Intel Xeon).", "Together these used 34 vCPU-minutes."]}}